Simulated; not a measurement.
{"formula": "Ta4FeCu", "space_group": "P4/mcc", "property": "relaxed structure and formation energy", "method": {"name": "r²SCAN", "program": "our DFT code", "known_error": "On magnetic metals in our tests, it missed measured formation enthalpies by 0.08 eV per atom and volumes by 2% on average. Its competing phases and elements may have used any of our builds. Put on one zero, their energies agreed within 0.13 meV per atom in nine of ten, but about one magnetic run in fifty ended in another state."}, "notes": ["A learned potential took the relaxation's first steps, and DFT finished it. No distortion of lower symmetry was looked for, except any that an order of spins or orbitals brings, so the crystal may be unstable against one.", "The values with spin–orbit coupling rest on a further run, with no atom moved and the spins started along c. All the others leave it out. In our tests on six compounds, our DFT code and VASP differed by 0.01 eV per atom on average in the coupling's effect on the formation energy.", "The hull is built from a list of measured and predicted phases of these elements, in the same method. Most of those were relaxed by a learned potential and then loosely by DFT, which in a few left the potential's cell as it was.", "In our tests the cohesive energies of 22 transition metals missed by 0.4 eV per atom on average, and a compound carries its elements' errors in proportion.", "The states at the Fermi level are averaged over about 0.1 eV.", "The formation energy is relative to bcc Ta, ferromagnetic bcc Fe and fcc Cu.", "Our list of phases has no other structure of this formula, so none was compared.", "r²SCAN puts the magnetic metals Cr, Fe and Co too low in energy beside many of their compounds, so one that has been made can seem unstable, most of all where that element is among its competing phases. In our tests, the formation energies of CoSb, Co₂P, Zr₂Co, HfCo₂, FeGe, FeSi and Cr₃Si lay about 0.1 to 0.2 eV per atom above measured ones, but those of Pt's alloys with Cr or Fe (CrPt₃, FePt, FePt₃ and Fe₃Pt) lay about as far below.", "r²SCAN can give a metal moments that are too large, or that the real one lacks, and can choose the wrong order."], "structure": {"cell": {"a": 6.246, "c": 4.869}, "sites": [["Ta", "8m", 0.1534, 0.3362, 0], ["Fe", "2a", 0, 0, 0.25], ["Cu", "2c", 0.5, 0.5, 0.25]], "relaxed_in": "r²SCAN", "before_relaxation": {"source": "a calculated one from the Alexandria database", "space_group": "P4/mcc", "cell": {"a": 6.21, "c": 4.999}, "sites": [["Ta", "8m", 0.1518, 0.3317, 0], ["Fe", "2a", 0, 0, 0.25], ["Cu", "2c", 0.5, 0.5, 0.25]]}}, "values": {"formation_energy_eV_per_atom": 0.002, "energy_above_hull_meV_per_atom": 39, "cohesive_energy_eV_per_atom": 6.73, "band_gap_eV": 0.0, "states_at_fermi_level_per_eV_per_atom": 0.79, "unenhanced_sommerfeld_coefficient_mJ_per_K2_per_mol_of_atoms": 1.86, "density_g_per_cm3": 14.74, "volume_Å3_per_atom": 15.83, "magnetic_order": "antiferromagnetic", "kind_of_order_is_decided_in_this_method": true, "net_moment_μB_per_formula_unit": 0.0, "formation_energy_with_spin_orbit_eV_per_atom": -0.008, "band_gap_with_spin_orbit_eV": 0.0, "states_at_fermi_level_with_spin_orbit_per_eV_per_atom": 0.78, "dimensions_of_bonding": 3, "is_polar": false, "nearest_neighbours_Å": {"Cu–Cu": 2.43, "Fe–Fe": 2.43, "Ta–Fe": 2.61}, "neighbours": {"Ta": "2 Fe at 2.61 Å, 2 Cu at 2.69 Å and 11 Ta at 2.80 to 3.39 Å", "Fe": "2 Fe at 2.43 Å and 8 Ta at 2.61 Å", "Cu": "2 Cu at 2.43 Å (180° apart) and 8 Ta at 2.69 Å"}, "lowest_mixture_of_other_formulas": [{"formula": "Ta", "space_group": "P-42_1m", "share_of_atoms": 0.472, "formation_energy_eV_per_atom": -0.01, "lies_below_the_elements_reference": true, "structure_is_from": "the Materials Project"}, {"formula": "Ta7Fe6", "space_group": "R-3m", "share_of_atoms": 0.361, "formation_energy_eV_per_atom": -0.089, "structure_is_from": "the Materials Project"}, {"formula": "Cu", "share_of_atoms": 0.167}], "energy_above_that_mixture_meV_per_atom": 39}, "notes_on_the_results": {"notes": ["The relaxed crystal is itself among the listed phases, one from Alexandria."]}, "run_times": {"relaxation_and_ground_state": ["The learned potential PET-OMat, first guess at the structure, which DFT may not use (12 atoms): 10 s on 4 vCPUs (AMD EPYC).", "Our DFT code, r²SCAN single point, 8 runs (12 atoms): from 10 s (160 k-points, light settings) to 28 s (192 k-points, spin-polarised, light settings) on 4 vCPUs (AMD EPYC), summing to 2.7 min.", "Our DFT code, r²SCAN single point, 10 runs (spin-polarised): from 11 s (24 atoms, 72 k-points, light settings) to 45 s (24 atoms, 224 k-points) on 16 vCPUs (AMD EPYC), summing to 3.0 min.", "Our DFT code, r²SCAN relaxation, 3 runs: from 8 s (12 atoms, 180 k-points, 6 steps) to 29 s (24 atoms, 90 k-points, spin-polarised, 6 steps) on 16 vCPUs (AMD EPYC), summing to 52 s.", "Our DFT code, r²SCAN single point (12 atoms, 160 k-points, spin-polarised, light settings): 2.8 min on 4 vCPUs (AMD EPYC).", "Our DFT code, r²SCAN single point, 2 runs (24 atoms, 80 k-points, spin-polarised, light settings): 32 to 45 s each on 16 vCPUs (AMD EPYC).", "Our DFT code, r²SCAN relaxation, 2 runs (12 atoms, 180 k-points, spin-polarised, 7 steps): 4.6 to 4.8 min each on 16 vCPUs (AMD EPYC).", "Our DFT code, r²SCAN single point with band energies (24 atoms, 224 k-points, bands at 74 k-points, spin-polarised): 77 s on 16 vCPUs (AMD EPYC).", "Our DFT code, r²SCAN single point with density of states (24 atoms, 54 k-points, 432-point k-mesh for the density of states, spin-polarised): 34 s on 16 vCPUs (AMD EPYC).", "Our DFT code, r²SCAN+SOC single point with density of states (24 atoms, 54 k-points, 432-point k-mesh for the density of states): 2.1 min on 16 vCPUs (AMD EPYC).", "Together these used 5.3 vCPU-hours."]}}